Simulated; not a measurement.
{"formula": "ZnInGa2", "space_group": "P4/mmm", "property": "orbital make-up of the electronic states", "method": {"name": "r²SCAN, with Löwdin's projections of the states", "program": "our DFT code", "known_error": "In our tests on 61 crystals, our DFT code and VASP agreed within 0.05 eV on a centre and 1 point on a share nine times in ten, but another choice of orbitals often changes a share by 10 to 60% of itself, and typically moves a centre by 0.1 eV, or by 0.3 for an early metal's d and 0.7 for a metal's p."}, "notes": ["Our DFT code projects the states on free atoms' orbitals, made orthogonal by Löwdin's method, and our own script averages over energy, so counts and shares are approximate.", "A shell's centre is the mean energy of the middle 80% of its filled states, over all its element's atoms, and its marks are the means around their 10% and 90% points. Its count includes its share of the bonds, so a formally empty shell has one too.", "In our tests against measurement (in arXiv:1505.05245 and arXiv:2007.11150), r²SCAN put the d states of Zn and Cd 1.6 to 3.2 eV too high.", "Energies are from the Fermi level, and states are counted down to −17 eV. A shell may have gaps between its marks, so its centre is a mean and needn't be a level. Weight in a distant band can pull a mark far out, and the centre too.", "Densities of states are of both spins, and are converged to about 5%, except beside narrow peaks and in dips. Those at the Fermi level are averaged over about 0.1 eV, so beside a steep edge they take in its tail.", "The rest of the states lies in shells that aren't named, such as most elements' outer s, or in no orbital, as between the atoms. Most metals' empty p shells aren't projected on, so their neighbours' counts and shares take in part of that weight.", "These states are calculated without spin–orbit coupling, which would split In 5p."], "caution": "The crystal's structure or ground state is in some doubt; see the notes after the results.", "values": {"filled_shells": {"Zn 3d": {"electrons_per_atom": 9.9, "centre_eV": -7.78, "lower_mark_eV": -8.2, "upper_mark_eV": -7.4}, "In 5s": {"electrons_per_atom": 1.2, "centre_eV": -4.64, "lower_mark_eV": -9.2, "upper_mark_eV": -0.9}, "In 5p": {"electrons_per_atom": 1.7, "centre_eV": -4.38, "lower_mark_eV": -9.2, "upper_mark_eV": -0.7}, "Ga 4s": {"electrons_per_atom": 1.4, "centre_eV": -5.41, "lower_mark_eV": -9.5, "upper_mark_eV": -1.2}, "Ga 4p": {"electrons_per_atom": 2.2, "centre_eV": -3.94, "lower_mark_eV": -8.6, "upper_mark_eV": -0.7}}, "states_at_the_fermi_level_per_eV_per_atom": 0.34, "mean_states_per_eV_per_atom_in_ranges_from_the_fermi_level": {"−1.5 to 0 eV": 0.35, "−0.3 to 0 eV": 0.34, "0 to 0.3 eV": 0.32, "0 to 1.5 eV": 0.37}, "shares_at_the_fermi_level_percent": {"Ga 4p": 44, "Ga 4s": 17, "In 5p": 15, "In 5s": 10, "Zn 3d": 1, "the rest": 13}, "states_at_the_fermi_level_per_eV_per_atom_of_its_element": {"Zn 3d": 0.01, "In 5s": 0.13, "In 5p": 0.21, "Ga 4s": 0.12, "Ga 4p": 0.3}}, "structure": {"cell": {"a": 3.03, "c": 8.349}, "sites": [["Zn", "1a", 0, 0, 0], ["In", "1b", 0, 0, 0.5], ["Ga", "2h", 0.5, 0.5, 0.2139]], "relaxed_in": "r²SCAN", "starting_structure": "a calculated one from the Alexandria database"}, "ground_state": {"method": "r²SCAN", "program": "our DFT code", "energy_above_hull_meV_per_atom": 128, "magnetic_order": "none"}, "notes_on_the_results": {"notes": ["Within 1.5 eV of the Fermi level the density of states, per eV and atom and averaged over about 0.1 eV, is highest (0.42) at +0.70 eV. Within 1.5 eV of the Fermi level it is lowest (0.31) at −1.30 eV.", "The remaining notes are on the crystal's structure and ground state.", "The crystal's relaxation moved far from the starting structure."]}, "run_times": {"this_property": ["Our DFT code, r²SCAN single point with density of states (4 atoms, 720 k-points, 3,872-point k-mesh for the density of states): 34 s on 4 vCPUs (Intel Xeon)."]}}